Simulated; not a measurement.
{"formula": "Y2TeS2", "space_group": "P-3m1", "property": "band gap", "method": {"name": "HSE06, without phonons or spin–orbit coupling, but for the values that name the coupling", "program": "dft", "known_error": "In our tests on 150 semiconductors to which it gave 1 to 4 eV, HSE06 missed the measured gap by 0.3 eV on average, and was up to about 1 eV too narrow in ionic ones."}, "notes": ["The change that spin–orbit coupling makes to the gap is from HSE06 made self-consistent with it.", "In our tests on 16 gaps under 4 eV, HSE06 with the coupling was 0.2 eV narrower than measured on average, and it can be 1 eV narrower in an ionic crystal."], "structure": {"cell": {"a": 4.461, "c": 7.632}, "sites": [["Y", "2d", "1/3", "2/3", 0.2679], ["Te", "1a", 0, 0, 0], ["S", "2d", "1/3", "2/3", 0.6344]], "relaxed_in": "r²SCAN+rVV10", "starting_structure": "a calculated one from the Open Quantum Materials Database"}, "values": {"band_gap_eV": 2.43, "gap_type": "indirect", "valence_top_at": "Γ", "conduction_bottom_at": "K", "least_direct_gap_eV": 2.87, "least_direct_gap_at": "Γ", "band_gap_with_spin_orbit_eV": 2.32, "least_direct_gap_with_spin_orbit_eV": 2.76}, "ground_state": {"method": "r²SCAN+rVV10", "program": "dft", "energy_above_hull_meV_per_atom": 17, "band_gap_eV": 1.89, "band_gap_with_spin_orbit_eV": 1.8, "magnetic_order": "none"}, "run_times": {"this_property": ["HSE06 single point with band energies (5 atoms, 75 k-points, bands at 3 k-points): 10 s on 16 vCPUs (AMD EPYC).", "HSE06 single point (5 atoms, 36 k-points): 6 s on 16 vCPUs (AMD EPYC).", "HSE06+SOC single point (5 atoms, 36 k-points): 19 s on 16 vCPUs (AMD EPYC).", "Together these used 9.3 vCPU-minutes."]}}